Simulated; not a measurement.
{"material": "Cr₃Si on BP(001)", "family": "semiconductors under one contact", "design": {"semiconductor": "BP", "face": "(001)", "contact": "Cr3Si"}, "name": "Cr₃Si on BP(001)", "semiconductor": "BP", "semiconductor_face": "(001)", "contact": "Cr3Si", "contact_structure": "A15", "contact_space_group": "Pm-3n", "spin": "none, so any magnetic order is left out", "terminating_element": null, "segregated_element": null, "method": "Periodic cells of alternating semiconductor and contact, each with two interfaces and its own orientation of the contact, which takes the strain. The learned potential PET-MAD chose each cell's endings and arrangement. Our DFT code then relaxed all but the semiconductor's middle in r²SCAN (PAW, 480 eV). A barrier joins r²SCAN's Fermi level to the bulk's HSE06 band edges through the electrostatic potential in that middle, with spin–orbit coupling in the valence edge. It and the interface energy are means of the cell's two interfaces. The interface energy is against the bulk semiconductor and the strained contact, whose strain energy is the learned potential's, at the chemical potentials given, which are in the middle of any range that is left free, and against the pure element for any added atoms. That with no reservoir has each cell at the potentials that favour it least, of those that the two crystals allow. A relaxation has settled once its forces are under 0.12 eV/Å and the next step promises under 0.03 eV, or once they are under 0.35 eV/Å and two steps have gained under 0.03 eV.", "check_against_measurements": {"summary": "The calculated electron barriers were compared with 84 published values, for cleanly laid metals and a few silicides on 16 semiconductors, and their difference between two semiconductors under one contact was 0.42 eV off (root mean square), or 0.38 eV without two partly finished cases. Diamond, SiC, GaN and ZnO were then set aside, as their barriers had been 0.6 to 1.2 eV off in separate checks of changing the contact, and on the other eleven it was 0.30 eV off, against 0.58 eV for predicting none, with barriers that were 0.16 eV too low on average, and nearly 0.4 eV on ZnS, ZnTe and CdTe. The difference between two contacts on one III–V crystal was worse than predicting none, and so was that between two nitrides or other such compounds on Si or Ge. On Ge, counting a later comparison, six of the seven contacts that were calculated under 0.35 eV measure 0.49 to 0.60. The ordered alloys, InAs, GaSb, AlSb, AlP, BP, BAs, BeTe, CdSe, the polar faces of CdS, compound contacts on any of these but Si and Ge, hole barriers, interface energies and the effect of changing the face are unchecked.", "properties": {"electron barrier": {"bar": "missed, with an error in a change of 0.42 eV, against a bar of 0.40 and 1.50 for predicting no change, once two partly finished cases are counted", "least_change_taken_as_resolved": "0.45 eV"}}, "failed": {"a barrier's change between two contacts on one III–V crystal": "an error in a change of 0.22 eV, against a bar of 0.40 and 0.17 for predicting no change", "a barrier's change between two nitrides or other such compounds on Si or Ge": "an error in a change of 0.36 eV, against a bar of 0.40 and 0.26 for predicting no change"}}, "notes": ["with one cell, the barrier is that of the arrangement found, and another search could give a different one", "every interface is clean and at 0 K; the search lets the outer 3 to 4 Å of each crystal mix, which for a reactive metal can take up most or all of the contact, as that may be only 11 Å thick", "the search is short and can miss the lowest arrangement, and the barriers have no image lowering or band bending", "the k-mesh is shifted to leave out the zone's centre, so states at a band's very edge aren't sampled; a negative barrier means that the Fermi level lies in the band, and its size is rough", "VASP supplied the band edges' small steps from the k-mesh to the true extrema, and the spin–orbit shift"], "caution": "Some of these results are doubtful; see the notes after them.", "electron_barrier_eV": 1.02, "hole_barrier_eV": 0.93, "hse06_band_gap_eV": 1.95, "interface_energy_J_per_m2": 2.22, "interface_energy_with_no_reservoir_J_per_m2": 2.68, "values_are": "means over the cells", "cells_without_a_result": 0, "barrier_standard_error_eV": 0.14, "barrier_standard_error_is": "from the 0.14 eV by which such a contact's cells usually scatter", "chemical_potentials_against_the_elements_eV": {"B": -0.48, "P": -0.48, "Cr": -0.23, "Si": -0.7}, "cells": [{"contact_face": "(100)", "contact_strains_percent": [1.2, 1.2], "area_angstrom2": 41.1, "formula": "B36Cr40P40Si14", "electron_barrier_eV": 1.02, "hole_barrier_eV": 0.93, "interface_energy_J_per_m2": 2.22, "k_mesh": [4, 4, 1], "largest_force_eV_per_angstrom": 0.063, "relaxation_settled": true, "thickest_mixed_layer_angstrom": 0.0, "contact_atoms": 54, "contact_atoms_over_3.6_angstrom_from_the_semiconductors": 38, "structure_from_the_learned_potential": {"lattice_angstrom": [[6.409, 0.0, 0.0], [0.0, 6.409, 0.0], [-1.468, -1.781, 37.194]], "species": ["Cr", "Cr", "Cr", "Cr", "Si", "Si", "Cr", "Cr", "Cr", "Cr", "Si", "Si", "Cr", "Cr", "P", "P", "P", "P", "B", "B", "B", "B", "P", "P", "P", "P", "B", "B", "B", "B", "P", "P", "P", "P", "B", "B", "B", "B", "P", "P", "P", "P", "B", "B", "B", "B", "P", "P", "P", "P", "B", "B", "B", "B", "P", "P", "P", "P", "B", "B", "B", "B", "P", "P", "P", "P", "B", "B", "B", "B", "P", "P", "P", "P", "B", "B", "B", "B", "P", "P", "P", "P", "B", "B", "B", "B", "P", "P", "P", "P", "Cr", "Cr", "Si", "Si", "Cr", "Cr", "Cr", "Cr", "Si", "Si", "Cr", "Cr", "Cr", "Cr", "Cr", "Cr", "Si", "Si", "Cr", "Cr", "Cr", "Cr", "Cr", "Cr", "Cr", "Cr", "Si", "Si", "Cr", "Cr", "Cr", "Cr", "Si", "Si", "Cr", "Cr", "Cr", "Cr", "Cr", "Cr"], "cartesian_positions_angstrom": [[6.377, 1.74, -14.171], [3.172, 4.944, -14.171], [1.55, 3.315, -14.157], [4.755, 0.11, -14.157], [5.561, 4.118, -14.156], [2.356, 0.913, -14.156], [3.955, 2.508, -12.941], [0.75, 5.713, -12.941], [6.384, 3.271, -12.015], [3.18, 0.066, -12.015], [2.354, 4.156, -12.002], [5.558, 0.952, -12.002], [1.529, 1.678, -12.002], [4.733, 4.883, -12.002], [1.577, 0.156, -10.261], [4.782, 3.36, -10.261], [1.608, 3.012, -10.151], [4.813, 6.217, -10.152], [3.182, 0.024, -9.088], [6.386, 3.228, -9.088], [3.22, 3.185, -9.065], [0.016, 6.39, -9.066], [3.187, 4.814, -7.951], [6.393, 1.609, -7.951], [3.222, 1.597, -7.93], [0.019, 4.802, -7.93], [1.6, 1.609, -6.814], [4.805, 4.814, -6.816], [1.606, 4.803, -6.793], [4.811, 1.599, -6.794], [1.601, 0.004, -5.672], [1.605, 3.204, -5.667], [4.809, -0.001, -5.669], [4.805, 3.209, -5.674], [3.206, 3.204, -4.533], [3.205, 0.001, -4.535], [6.408, 3.206, -4.536], [6.41, -0.0, -4.534], [3.205, 4.807, -3.399], [3.205, 1.602, -3.399], [6.409, 4.807, -3.399], [6.409, 1.602, -3.399], [4.807, 1.602, -2.266], [4.807, 4.807, -2.266], [1.602, 1.602, -2.266], [1.602, 4.807, -2.266], [4.807, 3.205, -1.133], [4.807, 0.0, -1.133], [1.602, 3.205, -1.133], [1.602, 0.0, -1.133], [0.0, 0.0, 0.0], [0.0, 3.205, 0.0], [3.205, 0.0, 0.0], [3.205, 3.205, 0.0], [0.0, 1.602, 1.133], [0.0, 4.807, 1.133], [3.205, 1.602, 1.133], [3.205, 4.807, 1.133], [1.602, 4.807, 2.266], [1.602, 1.602, 2.266], [4.807, 4.807, 2.266], [4.807, 1.602, 2.266], [1.602, 0.0, 3.399], [1.602, 3.205, 3.399], [4.807, 0.0, 3.399], [4.807, 3.205, 3.399], [3.205, 3.203, 4.536], [3.204, 0.001, 4.534], [-0.001, 3.205, 4.534], [0.001, -0.0, 4.535], [3.201, 4.808, 5.667], [3.207, 1.6, 5.672], [0.002, 4.805, 5.671], [-0.003, 1.603, 5.668], [4.802, 4.809, 6.79], [1.597, 1.605, 6.791], [1.606, 4.803, 6.816], [4.81, 1.599, 6.818], [4.8, 3.224, 7.928], [1.596, 0.019, 7.928], [1.606, 3.182, 7.95], [4.81, 6.386, 7.95], [6.386, 3.216, 9.066], [3.182, 0.012, 9.066], [3.226, 3.182, 9.084], [0.021, 6.386, 9.084], [6.196, 1.601, 10.153], [2.992, 4.806, 10.153], [0.172, 4.783, 10.246], [3.376, 1.578, 10.246], [1.658, 4.715, 12.015], [4.863, 1.51, 12.016], [0.922, 2.337, 12.021], [4.127, 5.542, 12.021], [0.041, 6.358, 12.026], [3.246, 3.153, 12.026], [2.486, 0.732, 12.958], [5.69, 3.937, 12.958], [4.094, 2.339, 14.172], [0.889, 5.543, 14.172], [0.085, 1.53, 14.177], [3.29, 4.735, 14.177], [4.919, 6.361, 14.189], [1.715, 3.156, 14.189], [2.488, 0.734, 15.199], [5.693, 3.938, 15.199], [4.094, 5.543, 16.386], [0.889, 2.338, 16.386], [3.291, 3.144, 16.385], [0.086, 6.349, 16.385], [1.695, 4.74, 16.386], [4.9, 1.535, 16.386], [2.493, 0.736, 17.516], [5.698, 3.94, 17.516], [4.9, 6.349, 18.605], [1.696, 3.145, 18.605], [0.89, 5.544, 18.605], [4.095, 2.34, 18.605], [3.29, 4.738, 18.607], [0.086, 1.534, 18.607], [2.492, 0.735, 19.694], [5.697, 3.94, 19.694], [4.094, 5.542, 20.824], [0.89, 2.337, 20.824], [3.29, 3.144, 20.827], [0.085, 6.349, 20.827], [1.695, 4.739, 20.828], [4.899, 1.535, 20.828], [2.489, 0.732, 22.01], [5.694, 3.936, 22.01]]}, "structure_relaxed_in_r2scan": {"lattice_angstrom": [[6.409, 0.0, 0.0], [0.0, 6.409, 0.0], [-1.358, -1.839, 37.262]], "species": ["Cr", "Cr", "Cr", "Cr", "Si", "Si", "Cr", "Cr", "Cr", "Cr", "Si", "Si", "Cr", "Cr", "P", "P", "P", "P", "B", "B", "B", "B", "P", "P", "P", "P", "B", "B", "B", "B", "P", "P", "P", "P", "B", "B", "B", "B", "P", "P", "P", "P", "B", "B", "B", "B", "P", "P", "P", "P", "B", "B", "B", "B", "P", "P", "P", "P", "B", "B", "B", "B", "P", "P", "P", "P", "B", "B", "B", "B", "P", "P", "P", "P", "B", "B", "B", "B", "P", "P", "P", "P", "B", "B", "B", "B", "P", "P", "P", "P", "Cr", "Cr", "Si", "Si", "Cr", "Cr", "Cr", "Cr", "Si", "Si", "Cr", "Cr", "Cr", "Cr", "Cr", "Cr", "Si", "Si", "Cr", "Cr", "Cr", "Cr", "Cr", "Cr", "Cr", "Cr", "Si", "Si", "Cr", "Cr", "Cr", "Cr", "Si", "Si", "Cr", "Cr", "Cr", "Cr", "Cr", "Cr"], "cartesian_positions_angstrom": [[6.297, 1.745, -14.222], [3.092, 4.949, -14.222], [1.496, 3.353, -14.189], [4.7, 0.148, -14.189], [5.49, 4.144, -14.208], [2.286, 0.939, -14.208], [3.884, 2.55, -12.959], [0.679, 5.754, -12.959], [6.28, 3.297, -12.071], [3.076, 0.092, -12.071], [2.279, 4.171, -12.007], [5.484, 0.966, -12.007], [1.451, 1.701, -12.057], [4.656, 4.905, -12.057], [1.583, 0.208, -10.277], [4.787, 3.412, -10.277], [1.566, 3.034, -10.175], [4.771, 6.239, -10.175], [3.153, 0.025, -9.08], [6.358, 3.23, -9.08], [3.211, 3.185, -9.109], [0.006, 6.389, -9.109], [3.178, 4.809, -7.965], [6.381, 1.604, -7.965], [3.221, 1.605, -7.943], [0.016, 4.809, -7.943], [1.592, 1.61, -6.83], [4.798, 4.813, -6.828], [1.6, 4.8, -6.801], [4.804, 1.594, -6.8], [1.602, 0.004, -5.682], [1.602, 3.201, -5.674], [4.805, -0.004, -5.673], [4.808, 3.208, -5.681], [3.205, 3.203, -4.539], [3.201, 0.001, -4.538], [6.408, 3.206, -4.538], [6.409, -0.002, -4.539], [3.205, 4.807, -3.399], [3.205, 1.602, -3.399], [6.409, 4.807, -3.399], [6.409, 1.602, -3.399], [4.807, 1.602, -2.266], [4.807, 4.807, -2.266], [1.602, 1.602, -2.266], [1.602, 4.807, -2.266], [4.807, 3.205, -1.133], [4.807, 0.0, -1.133], [1.602, 3.205, -1.133], [1.602, 0.0, -1.133], [0.0, 0.0, 0.0], [0.0, 3.205, 0.0], [3.205, 0.0, 0.0], [3.205, 3.205, 0.0], [0.0, 1.602, 1.133], [0.0, 4.807, 1.133], [3.205, 1.602, 1.133], [3.205, 4.807, 1.133], [1.602, 4.807, 2.266], [1.602, 1.602, 2.266], [4.807, 4.807, 2.266], [4.807, 1.602, 2.266], [1.602, 0.0, 3.399], [1.602, 3.205, 3.399], [4.807, 0.0, 3.399], [4.807, 3.205, 3.399], [3.205, 3.207, 4.538], [3.202, 0.004, 4.539], [-0.003, 3.208, 4.539], [0.0, 0.002, 4.538], [3.2, 4.811, 5.674], [3.207, 1.607, 5.681], [0.004, 4.811, 5.681], [-0.005, 1.605, 5.674], [4.799, 4.813, 6.799], [1.594, 1.608, 6.8], [1.607, 4.805, 6.829], [4.811, 1.6, 6.829], [4.808, 3.23, 7.942], [1.603, 0.025, 7.942], [1.604, 3.185, 7.965], [4.808, 6.39, 7.964], [6.387, 3.224, 9.108], [3.182, 0.019, 9.107], [3.228, 3.166, 9.08], [0.023, 6.37, 9.08], [6.234, 1.579, 10.173], [3.03, 4.784, 10.173], [0.206, 4.8, 10.275], [3.411, 1.596, 10.275], [1.695, 4.671, 12.056], [4.9, 1.466, 12.056], [0.958, 2.295, 12.007], [4.163, 5.5, 12.007], [0.085, 6.296, 12.069], [3.29, 3.091, 12.069], [2.541, 0.695, 12.957], [5.746, 3.9, 12.957], [4.133, 2.303, 14.206], [0.929, 5.508, 14.206], [0.138, 1.512, 14.188], [3.342, 4.717, 14.188], [4.94, 6.315, 14.221], [1.735, 3.11, 14.221], [2.528, 0.696, 15.212], [5.732, 3.901, 15.212], [4.126, 5.504, 16.408], [0.922, 2.3, 16.408], [3.338, 3.095, 16.408], [0.133, 6.299, 16.408], [1.72, 4.708, 16.407], [4.924, 1.504, 16.407], [2.523, 0.699, 17.524], [5.728, 3.903, 17.524], [4.919, 6.297, 18.63], [1.714, 3.093, 18.63], [0.921, 5.505, 18.63], [4.126, 2.3, 18.63], [3.333, 4.712, 18.63], [0.128, 1.507, 18.63], [2.525, 0.697, 19.736], [5.729, 3.902, 19.736], [4.126, 5.505, 20.851], [0.921, 2.3, 20.851], [3.33, 3.098, 20.853], [0.126, 6.303, 20.853], [1.717, 4.716, 20.852], [4.922, 1.511, 20.852], [2.524, 0.701, 22.047], [5.728, 3.905, 22.047]]}}], "notes_on_the_results": {"notes": ["in cell 1 the two interfaces together are rich in the semiconductor's anions, as the search could choose among a face's endings and add atoms; a real contact with fewer to draw on could have another barrier", "the search could add or remove atoms at the chemical potentials given, as if from a reservoir, and the interface energy includes what that gained; had the two crystals been their only source, with pure elements left over, the same cells would give 2.68 J/m², or less if those elements reacted in turn"]}, "run_times": ["structure search with the learned potential PET-MAD (130 atoms): 625 s on 16 vCPUs (Intel Xeon).", "r²SCAN relaxation in our DFT code (130 atoms): 85 s on 16 vCPUs (AMD EPYC).", "r²SCAN single point in our DFT code (130 atoms): 527 s on 16 vCPUs (AMD EPYC)."]}